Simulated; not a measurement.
{"formula": "Zr2NiAl", "space_group": "P2_1/m", "property": "relaxed structure and formation energy", "method": {"name": "r²SCAN", "program": "dft", "known_error": "On alloys and other crystals with few anions or none in our tests, it missed measured formation enthalpies by 0.05 eV per atom and volumes by 1.5% on average. Its competing phases and elements may have used any of our builds. Put on one zero, their energies agreed within 0.13 meV per atom in nine of ten, but about one magnetic run in fifty ended in another state."}, "notes": ["A learned potential took the relaxation's first steps, and DFT finished it. No distortion of lower symmetry was looked for, except any that an order of spins or orbitals brings, so the crystal may be unstable against one.", "The hull is built from a list of measured and predicted phases of these elements, in the same method. Most of those were relaxed by a learned potential and then loosely by DFT, which in a few left the potential's cell as it was.", "In our tests the cohesive energies of 22 transition metals missed by 0.4 eV per atom on average, and a compound carries its elements' errors in proportion.", "The states at the Fermi level are averaged over about 0.1 eV.", "A label such as Zr1 counts that element's sites, in the structure's order.", "The formation energy is relative to ω-Zr (lower in r²SCAN than its usual form), ferromagnetic fcc Ni and fcc Al.", "Our list of phases has no other structure of this formula, so none was compared."], "values": {"formation_energy_eV_per_atom": -0.448, "energy_above_hull_meV_per_atom": 74, "cohesive_energy_eV_per_atom": 5.35, "band_gap_eV": 0.0, "states_at_fermi_level_per_eV_per_atom": 0.7, "unenhanced_sommerfeld_coefficient_mJ_per_K2_per_mol_of_atoms": 1.64, "density_g_per_cm3": 6.31, "volume_Å3_per_atom": 17.65, "magnetic_order": "none", "dimensions_of_bonding": 3, "is_polar": false, "nearest_neighbours_Å": {"Ni–Al": 2.55, "Zr–Ni": 2.59}, "neighbours": {"Zr1": "4 Ni (1 at 2.59, 2 at 3.28 and 1 at 3.30 Å), 4 Al (2 at 2.91, 1 at 2.93 and 1 at 2.94 Å) and 6 Zr (5 at 2.99 to 3.26 and 1 at 3.66 Å)", "Zr2": "4 Ni (2 at 2.61, 1 at 2.78 and 1 at 2.94 Å), 4 Al (1 at 2.89, 2 at 2.96 and 1 at 3.12 Å) and 6 Zr at 3.04 to 3.66 Å", "Ni": "3 Al (1 at 2.55 and 2 at 2.82 Å) and 8 Zr at 2.59 to 3.30 Å", "Al": "3 Ni (1 at 2.55 and 2 at 2.82 Å) and 8 Zr at 2.89 to 3.12 Å"}, "shortest_distances_of_other_pairs_Å": {"Ni–Ni": 3.58, "Al–Al": 3.59}, "lowest_mixture_of_other_formulas": [{"formula": "Zr4Al3", "space_group": "P6/mmm", "share_of_atoms": 0.438, "formation_energy_eV_per_atom": -0.512, "structure_is_from": "the Materials Project"}, {"formula": "ZrNi", "space_group": "Cmcm", "share_of_atoms": 0.375, "formation_energy_eV_per_atom": -0.456, "structure_is_from": "the Materials Project"}, {"formula": "ZrNiAl", "space_group": "P-62m", "share_of_atoms": 0.188, "formation_energy_eV_per_atom": -0.677, "structure_is_from": "the Materials Project"}], "energy_above_that_mixture_meV_per_atom": 74}, "structure": {"cell": {"a": 5.71, "b": 4.516, "c": 5.76, "beta": 108.03}, "sites": [["Zr", "2e", 0.1335, 0.25, 0.4271], ["Zr", "2e", 0.751, 0.25, 0.8728], ["Ni", "2e", 0.2448, 0.25, 0.8984], ["Al", "2e", 0.593, 0.25, 0.303]], "relaxed_in": "r²SCAN", "before_relaxation": {"source": "a calculated one from the Alexandria database", "space_group": "P2_1/m", "cell": {"a": 5.731, "b": 4.542, "c": 5.799, "beta": 108.18}, "sites": [["Zr", "2e", 0.1323, 0.25, 0.4245], ["Zr", "2e", 0.7519, 0.25, 0.8704], ["Ni", "2e", 0.246, 0.25, 0.899], ["Al", "2e", 0.5941, 0.25, 0.3027]]}}, "notes_on_the_results": {"notes": ["No lower state came from starting with parallel or opposed spins."]}, "run_times": {"relaxation_and_ground_state": ["The learned potential PET-OMat, first guess at the structure, which DFT may not use (8 atoms): 13 s on 4 vCPUs (AMD EPYC).", "r²SCAN single point, 8 runs (8 atoms): from 15 s (240 k-points, light settings) to 55 s (240 k-points, spin-polarised, light settings) on 4 vCPUs (Intel Xeon), summing to 3.8 min.", "r²SCAN single point, 5 runs: from 7 s (8 atoms, 648 k-points) to 20 s (16 atoms, 120 k-points, spin-polarised, light settings) on 16 vCPUs, summing to 68 s.", "r²SCAN relaxation (8 atoms, 256 k-points, 6 steps): 8 s on 16 vCPUs (AMD EPYC).", "r²SCAN single point with band energies (8 atoms, 288 k-points, bands at 430 k-points): 20 s on 16 vCPUs (Intel Xeon).", "Together these used 42 vCPU-minutes."]}}